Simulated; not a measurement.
{"material": "Al₃Sc(111) on SiC(10−10) (4H structure)", "family": "metal films on covalent crystals", "design": {"metal": "Al3Sc(111)", "substrate": "4H-SiC(10-10)"}, "interface": "Al₃Sc(111) on SiC(10−10) (4H structure)", "metal_structure": "L1₂", "model": "A clean film on a clean face, at 0 K. It is strained to a common cell with at least six of its atoms to a layer, and never to a smaller one or a multiple of that, even where the two lattices match, so it usually meets the face at many different sites. The work of adhesion is the work to part them, or twice the metal's surface energy if that is less. The contact angle follows from it by the Young–Dupré equation.", "method": "r²SCAN+rVV10 with PAW at 450 eV, in the DFT code. The learned potential PET-MAD searched for the face's reconstruction and the film's placing, and DFT relaxed the lowest that it found, with the ceramic's lower half held and the film's outer layers rigid. There is no dipole correction. Each material's crystal and surface energy, and an insulator's band edges, were calculated once beforehand, and aren't among this design's timed runs.", "check_against_measurements": {"summary": "This method failed its check. The work of adhesion was compared with published wetting, mostly read at second hand. Nearly all is of liquid drops, whose works were divided by 0.78, the median ratio of the liquids' measured tensions to the calculated surface energies. On 27 pairs, changes were 0.65 J/m² off, where 0.45 was allowed and predicting none gives 0.61, and the values were 0.7 J/m² too high on average, perhaps because the measured faces were oxidised. Changes of metal on one crystal were 0.44 off, against 0.70, and changes of crystal 0.92, against 0.36. The angle was not scored, and the height and the barrier are unchecked. Only six of the listed crystals were compared, and no film of Sb, Bi or a compound.", "properties": {}}, "known_limit": "The work to part is the strained film's, while the metal's surface energy is the unstrained one. The contact angle, the cap on the work of adhesion and any interface energy therefore mix the two, and may be biased where the strain changes the film's area by over 5%, as it does in this cell. The size of that bias wasn't calculated.", "warnings": ["The film is perfectly ordered, and none of its elements is let gather at a face. Its contact angle is only formal."], "work_of_adhesion_J_per_m2": 3.0, "work_to_part_J_per_m2": 3.04, "work_to_part_before_sides_relax_J_per_m2": 3.93, "work_to_part_by_PET_MAD_J_per_m2": 2.75, "given_back_as_sides_relax_J_per_m2": {"film": 0.32, "ceramic": 0.56}, "contact_angle_degrees": 0, "metal_surface_energy_J_per_m2": 1.5, "ceramic_surface_energy_mean_of_both_faces_J_per_m2": 3.38, "first_layer_above_highest_ceramic_atom_angstrom": 1.74, "first_layer_to_nearest_ceramic_atom": {"Al–Si": {"least_angstrom": 2.55, "mean_angstrom": 2.77, "film_atoms": 6, "film_atoms_near_the_least": 5, "near_means_within_angstrom": 0.35}, "Al–C": {"least_angstrom": 2.01, "mean_angstrom": 2.61, "film_atoms": 6, "film_atoms_near_the_least": 3, "near_means_within_angstrom": 0.35}, "Sc–Si": {"least_angstrom": 2.69, "mean_angstrom": 2.8, "film_atoms": 2, "film_atoms_near_the_least": 2, "near_means_within_angstrom": 0.35}, "Sc–C": {"least_angstrom": 2.35, "mean_angstrom": 2.48, "film_atoms": 2, "film_atoms_near_the_least": 2, "near_means_within_angstrom": 0.35}}, "in_the_top_angstrom_of_a_cell_of_the_bare_face": "3 C and 3 Si", "area_angstrom2": 61.9, "film_principal_strains": [0.0659, 0.0074], "angle_as_laid_between_film_shortest_in_plane_bond_and_face_shortest_repeat_degrees": 0.0, "k_mesh": [4, 3, 1], "electron_barrier_with_HSE06_edges_eV": 1.51, "ceramic_HSE06_gap_on_its_mesh_eV": 3.14, "barrier_range_over_the_middle_atoms_eV": 0.78, "barrier_definition": "The bulk's HSE06 conduction edge, lined up on the electrostatic potential at the slab's middle atoms, less the slab's r²SCAN+rVV10 Fermi level. The range is the span of those atoms' line-ups. That span is between single sites of a thin, relaxed slab, and isn't the mean's error. In 173 test designs the innermost atoms alone moved the mean by at most about 0.25 eV.", "bulk_HSE06_and_r2SCAN_edges_seconds_on_16_CPUs": 20, "crystals": ["SiC is indexed in P63mc, with a = 3.075 Å, c = 10.067 Å, as DFT relaxed it. It started from the Materials Project's entry mp-11714, which PET-MAD relaxed first.", "Al₃Sc is indexed in Pm-3m, with a = 4.079 Å, as DFT relaxed it. It started from the Materials Project's entry mp-2121, which PET-MAD relaxed first."], "structure_relaxed_by_PET_MAD": {"cell_angstrom": [[6.149, 0.0, 0.0], [0.0, 10.067, 0.0], [0.0, 0.0, 29.389]], "elements": ["Si", "Si", "C", "C", "Si", "Si", "Si", "Si", "C", "C", "C", "C", "Si", "Si", "C", "C", "Si", "Si", "C", "C", "Si", "Si", "Si", "Si", "C", "C", "C", "C", "Si", "Si", "C", "C", "Si", "Si", "C", "C", "Si", "Si", "Si", "Si", "C", "C", "C", "C", "Si", "Si", "C", "C", "Si", "Si", "C", "C", "Si", "Si", "Si", "Si", "C", "C", "C", "C", "Si", "Si", "C", "C", "Al", "Al", "Al", "Al", "Al", "Al", "Sc", "Sc", "Al", "Al", "Al", "Al", "Al", "Al", "Sc", "Sc", "Al", "Al", "Al", "Al", "Al", "Al", "Sc", "Sc", "Al", "Al", "Al", "Al", "Al", "Al", "Sc", "Sc"], "positions_angstrom": [[1.537, 7.661, 5.551], [4.612, 7.661, 5.551], [1.537, 9.376, 5.5], [4.612, 9.376, 5.5], [6.149, 0.084, 6.136], [3.075, 0.084, 6.136], [0.0, 4.964, 6.415], [3.075, 4.964, 6.415], [0.0, 1.916, 6.32], [3.075, 1.916, 6.32], [0.0, 6.797, 6.117], [3.075, 6.797, 6.117], [1.538, 2.467, 7.105], [4.612, 2.467, 7.105], [1.538, 4.372, 7.177], [4.612, 4.372, 7.177], [0.0, 7.592, 8.034], [3.075, 7.592, 8.034], [0.0, 9.459, 8.021], [3.075, 9.459, 8.021], [1.537, 0.012, 8.9], [4.612, 0.012, 8.9], [1.537, 5.043, 8.969], [4.612, 5.043, 8.969], [1.537, 1.894, 8.959], [4.612, 1.894, 8.959], [1.537, 6.922, 8.884], [4.612, 6.922, 8.884], [0.0, 2.517, 9.816], [3.075, 2.517, 9.816], [0.0, 4.41, 9.816], [3.075, 4.41, 9.816], [1.538, 7.573, 10.717], [4.612, 7.573, 10.713], [1.538, 9.454, 10.716], [4.613, 9.451, 10.711], [6.146, 0.003, 11.6], [3.079, 0.003, 11.601], [-0.005, 5.055, 11.592], [3.079, 5.055, 11.592], [-0.01, 1.89, 11.604], [3.086, 1.89, 11.604], [-0.003, 6.938, 11.603], [3.079, 6.938, 11.603], [1.538, 2.528, 12.422], [4.612, 2.531, 12.474], [1.537, 4.412, 12.433], [4.612, 4.421, 12.478], [3.058, 7.549, 13.441], [0.015, 7.549, 13.442], [3.082, 9.445, 13.417], [6.145, 9.445, 13.417], [1.538, 10.069, 14.282], [4.613, 10.052, 14.346], [1.535, 5.094, 14.183], [4.61, 5.083, 14.259], [1.537, 1.885, 14.191], [4.612, 1.887, 14.308], [1.536, 6.927, 14.284], [4.611, 6.936, 14.287], [6.192, 2.611, 15.011], [3.032, 2.611, 15.013], [6.174, 4.469, 15.062], [3.045, 4.468, 15.062], [7.685, 11.755, 17.027], [4.609, 17.382, 16.26], [9.011, 9.321, 16.746], [6.054, 14.229, 17.048], [6.354, 9.319, 16.74], [9.314, 14.232, 17.047], [4.614, 11.577, 16.929], [7.685, 16.75, 16.617], [4.61, 13.396, 19.225], [7.684, 8.378, 19.108], [6.178, 10.871, 19.213], [9.208, 15.983, 19.151], [9.198, 10.872, 19.216], [6.161, 15.981, 19.151], [7.684, 13.443, 19.292], [4.609, 8.389, 19.078], [4.609, 10.09, 21.534], [7.684, 15.123, 21.534], [9.221, 12.606, 21.534], [6.147, 17.64, 21.534], [6.147, 12.606, 21.534], [9.221, 17.64, 21.534], [7.684, 10.09, 21.534], [4.609, 15.123, 21.534], [7.684, 11.768, 23.889], [4.609, 16.801, 23.889], [9.221, 9.251, 23.889], [6.147, 14.284, 23.889], [6.147, 9.251, 23.889], [9.221, 14.284, 23.889], [4.609, 11.768, 23.889], [7.684, 16.801, 23.889]]}, "structure_relaxed_by_DFT": {"cell_angstrom": [[6.149, 0.0, 0.0], [0.0, 10.067, 0.0], [0.0, 0.0, 29.389]], "elements": ["Si", "Si", "C", "C", "Si", "Si", "Si", "Si", "C", "C", "C", "C", "Si", "Si", "C", "C", "Si", "Si", "C", "C", "Si", "Si", "Si", "Si", "C", "C", "C", "C", "Si", "Si", "C", "C", "Si", "Si", "C", "C", "Si", "Si", "Si", "Si", "C", "C", "C", "C", "Si", "Si", "C", "C", "Si", "Si", "C", "C", "Si", "Si", "Si", "Si", "C", "C", "C", "C", "Si", "Si", "C", "C", "Al", "Al", "Al", "Al", "Al", "Al", "Sc", "Sc", "Al", "Al", "Al", "Al", "Al", "Al", "Sc", "Sc", "Al", "Al", "Al", "Al", "Al", "Al", "Sc", "Sc", "Al", "Al", "Al", "Al", "Al", "Al", "Sc", "Sc"], "positions_angstrom": [[1.537, 7.661, 5.551], [4.612, 7.661, 5.551], [1.537, 9.376, 5.5], [4.612, 9.376, 5.5], [6.149, 0.084, 6.136], [3.075, 0.084, 6.136], [0.0, 4.964, 6.415], [3.075, 4.964, 6.415], [0.0, 1.916, 6.32], [3.075, 1.916, 6.32], [0.0, 6.797, 6.117], [3.075, 6.797, 6.117], [1.538, 2.467, 7.105], [4.612, 2.467, 7.105], [1.538, 4.372, 7.177], [4.612, 4.372, 7.177], [0.0, 7.592, 8.034], [3.075, 7.592, 8.034], [0.0, 9.459, 8.021], [3.075, 9.459, 8.021], [1.537, 0.012, 8.9], [4.612, 0.012, 8.9], [1.537, 5.043, 8.969], [4.612, 5.043, 8.969], [1.537, 1.894, 8.959], [4.612, 1.894, 8.959], [1.537, 6.922, 8.884], [4.612, 6.922, 8.884], [0.0, 2.517, 9.816], [3.075, 2.517, 9.816], [0.0, 4.41, 9.816], [3.075, 4.41, 9.816], [1.537, 7.574, 10.71], [4.612, 7.574, 10.709], [1.538, 9.455, 10.708], [4.613, 9.451, 10.704], [6.146, 0.004, 11.597], [3.079, 0.004, 11.597], [-0.003, 5.057, 11.589], [3.078, 5.057, 11.589], [-0.011, 1.892, 11.597], [3.086, 1.892, 11.597], [-0.003, 6.939, 11.589], [3.078, 6.939, 11.589], [1.538, 2.527, 12.414], [4.612, 2.538, 12.469], [1.538, 4.41, 12.43], [4.612, 4.425, 12.469], [3.057, 7.553, 13.424], [0.018, 7.553, 13.424], [3.082, 9.451, 13.394], [6.144, 9.451, 13.395], [1.539, 10.055, 14.282], [4.613, 10.066, 14.327], [1.538, 5.095, 14.18], [4.612, 5.084, 14.25], [1.538, 1.879, 14.167], [4.612, 1.902, 14.293], [1.538, 6.925, 14.262], [4.612, 6.94, 14.271], [6.198, 2.607, 15.003], [3.026, 2.607, 15.003], [6.175, 4.468, 15.056], [3.05, 4.468, 15.056], [7.685, 11.781, 17.047], [4.609, 17.48, 16.227], [9.004, 9.356, 16.752], [6.094, 14.203, 17.043], [6.364, 9.356, 16.753], [9.278, 14.203, 17.043], [4.61, 11.561, 16.873], [7.685, 16.774, 16.606], [4.611, 13.378, 19.218], [7.685, 8.378, 19.11], [6.178, 10.854, 19.209], [9.217, 15.965, 19.153], [9.191, 10.854, 19.209], [6.153, 15.965, 19.153], [7.686, 13.448, 19.284], [4.61, 8.359, 19.054], [4.61, 10.065, 21.526], [7.685, 15.098, 21.526], [9.222, 12.581, 21.526], [6.148, 17.615, 21.526], [6.148, 12.581, 21.526], [9.222, 17.615, 21.526], [7.685, 10.065, 21.526], [4.61, 15.098, 21.526], [7.685, 11.742, 23.881], [4.61, 16.776, 23.881], [9.222, 9.226, 23.881], [6.148, 14.259, 23.881], [6.148, 9.226, 23.881], [9.222, 14.259, 23.881], [4.61, 11.742, 23.881], [7.685, 16.776, 23.881]]}, "work_of_adhesion_is_capped": "The calculated work to part is larger than the metal's own work of cohesion, so the work of adhesion is the latter. The work to part is the interface's, and a margin of under about 0.1 J/m² doesn't settle which would break first.", "run_times": ["search of a film's placings with PET-MAD (96 atoms): 80 s on 16 vCPUs (AMD EPYC).", "r²SCAN+rVV10 relaxation of a slab, 5 runs (32 to 96 atoms): 33 to 203 s each on 16 vCPUs (AMD EPYC, Intel Xeon).", "r²SCAN+rVV10 levels of a slab (96 atoms): 43 s on 16 vCPUs (Intel Xeon)."]}